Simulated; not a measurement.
{"formula": "FeWO4", "space_group": "P2/c", "property": "relaxed structure and formation energy", "method": {"name": "r²SCAN+U (U = 2.5 eV on Fe and 3 eV on W)", "program": "dft", "known_error": "On oxides and halides with a U in our tests, it missed measured formation enthalpies by 0.03 eV per atom and volumes by 1% on average."}, "notes": ["A learned potential took the relaxation's first steps, and DFT finished it. No distortion of lower symmetry was looked for, except any that an order of spins or orbitals brings, so the crystal may be unstable against one.", "The values with spin–orbit coupling rest on a further run, with no atom moved and the spins started along c. All the others leave it out.", "The hull is built from a list of measured and predicted phases of these elements, in the same method. Most of those were relaxed by a learned potential and then loosely by DFT, which in a few left the potential's cell as it was.", "The energies of the metals with a U, and of O₂, F₂ and Cl₂, each have a shift that is fitted to measured formation enthalpies.", "A label such as O1 counts that element's sites, in the structure's order.", "The formation energy is relative to Fe's fitted energy, W's fitted energy and O₂'s fitted energy.", "Its gap is called direct or indirect in the zone of the magnetic cell, which is twice as large as the crystal's primitive cell and folds its bands.", "The formation energy isn't corrected for spin–orbit coupling.", "In our tests on oxides, the gap in r²SCAN with a U missed measured ones by 0.5 eV on average, and was about as often too wide as too narrow.", "r²SCAN+U can choose the wrong magnetic order, or give one to a crystal that really has none."], "caution": "Some of these results are doubtful; see the notes after them.", "values": {"formation_energy_eV_per_atom": -2.041, "energy_above_hull_meV_per_atom": 0, "band_gap_eV": 1.82, "gap_is_direct": false, "least_direct_gap_eV": 1.86, "density_g_per_cm3": 7.45, "volume_Å3_per_atom": 11.27, "magnetic_order": "antiferromagnetic", "kind_of_order_is_decided_in_this_method": true, "net_moment_μB_per_formula_unit": 0.0, "band_gap_with_spin_orbit_eV": 1.79, "dimensions_of_bonding": 3, "is_polar": false, "nearest_neighbours_Å": {"W–O": 1.79, "Fe–O": 2.08}, "neighbours": {"Fe": "6 O (2 at 2.08, 2 at 2.15 and 2 at 2.17 Å) [FeO₆ octahedron, angles 78 to 106°]", "W": "6 O (2 at 1.79, 2 at 1.91 and 2 at 2.13 Å) [WO₆ octahedron, uneven bonds, angles 74 to 103°]", "O1": "1 W at 1.79 Å and 2 Fe at 2.15 and 2.17 Å", "O2": "2 W at 1.91 and 2.13 Å and 1 Fe at 2.08 Å"}, "shortest_distances_of_other_pairs_Å": {"Fe–Fe": 3.17, "W–W": 3.23, "Fe–W": 3.55}, "lowest_mixture_of_other_formulas": [{"formula": "W17O47", "space_group": "P2/m", "share_of_atoms": 0.627, "formation_energy_eV_per_atom": -2.182, "structure_is_from": "the Materials Project"}, {"formula": "Fe3O4", "space_group": "Imma", "share_of_atoms": 0.36, "formation_energy_eV_per_atom": -1.65, "structure_is_from": "the Materials Project"}, {"formula": "Fe", "share_of_atoms": 0.012}], "energy_above_that_mixture_meV_per_atom": -78}, "measured": ["Measured at an unlisted temperature: a = 4.730 Å, b = 5.703 Å, c = 4.952 Å and β = 90.00° (Zeitschrift für Kristallographie 124, 192, 1967; COD 9008124). The relaxed volume is 1.3% larger. In the measured cell, the relaxed fractional coordinates put every atom within 0.04 Å of its measured place.", "The measured enthalpy of formation is −1.995 eV per atom, at 298 K, taken here to be of the form with space group P2/c (quoted by Hoang, arXiv:1710.09925, 2017).", "The measured magnetic order is antiferromagnetic, doubling the 4.73 Å axis, at 30 K, by neutron diffraction, on a powder (Fabelo et al., arXiv:2604.09190, 2026).", "The measured ordered moment of its Fe atoms is 4.75 μB, at 30 K, by neutron diffraction, on a powder (Fabelo et al., arXiv:2604.09190, 2026).", "The measured Néel temperature is about 75 K, by magnetic measurements, on a single crystal (quoted by Fabelo et al., arXiv:2604.09190, 2026).", "The measured bulk modulus is 136 GPa, by x-ray diffraction under pressure, on a powdered natural crystal (Diaz-Anichtchenko et al., Inorganic Chemistry, 2024).", "The measured heat capacity is 19.1 J/(K·mol of atoms), at 298 K (quoted by the CRC Handbook of Chemistry and Physics, 2000).", "The measured standard entropy is 21.97 J/(K·mol of atoms), at 298 K (quoted by the CRC Handbook of Chemistry and Physics, 2000).", "The measured linear thermal expansion is 8.77 × 10⁻⁶/K, at 298 K, by x-ray diffraction, on a powder of natural crystals (Fabelo et al., Journal of Applied Crystallography, 2026).", "The measured highest Raman-active phonon that isn't an LO mode is 875 cm⁻¹, by Raman scattering, on a natural single crystal (Diaz-Anichtchenko et al., Inorganic Chemistry, 2024).", "A measured enthalpy of formation is usually for about 298 K, and from the elements in their standard states. It includes zero-point motion and the heat that the compound and its elements take up from 0 K, which a calculated formation energy leaves out.", "A real order can be non-collinear, or repeat over a longer distance than any of the few arrangements that are calculated.", "An ordered moment that is measured by neutrons includes the orbital part, and in an antiferromagnet is lowered by zero-point fluctuations of the spins, while a calculated one is the spin within a sphere.", "Measured: density 7.5 g/cm³.", "Measured: density 7.5 g/cm³ (ferberite, natural mineral).", "Measured: density 7.52 g/cm³ (wolframite, 298 K, X-ray diffraction).", "Measured: formation enthalpy -1155 kJ/mol (298 K).", "Measured: formation enthalpy -276 kcal/mol (298 K).", "Measured: volume 11.66 Å³/atom (diffraction).", "Measured: volume 11.13 Å³/atom (diffraction)."], "structure": {"cell": {"a": 4.763, "b": 5.686, "c": 4.995, "beta": 90.16}, "sites": [["Fe", "2e", 0, 0.1719, 0.25], ["W", "2f", 0.5, 0.68, 0.25], ["O", "4g", 0.2456, 0.1247, 0.6069], ["O", "4g", 0.2888, 0.3911, 0.0652]], "relaxed_in": "r²SCAN+U (U = 2.5 eV on Fe and 3 eV on W)", "before_relaxation": {"source": "a measured one from the Crystallography Open Database", "space_group": "P2/c", "cell": {"a": 4.73, "b": 5.703, "c": 4.952, "beta": 90}, "sites": [["Fe", "2e", 0, 0.1744, 0.25], ["W", "2f", 0.5, 0.6799, 0.25], ["O", "4g", 0.2462, 0.1256, 0.6096], ["O", "4g", 0.2841, 0.395, 0.066]]}}, "notes_on_the_results": {"notes": ["Two compounds that might be among its lowest competing phases, W₈O₂₁ (from the Materials Project, space group Pbam, with 116 atoms in its primitive cell) and W₂₅O₇₃ (from the Materials Project, space group P2/c, with 196 atoms in its primitive cell), went uncalculated, so the energy above the hull may be too low.", "Learned potentials relaxed some other structures of this formula and put them higher, and DFT didn't calculate them. The nearest is in space group C2/m, and is estimated to lie about 70 meV per atom higher.", "The relaxed crystal is itself among the listed phases, one from the Materials Project, and the Materials Project or the COD lists a sample in its space group.", "The lowest calculated mixture of competing phases rests on the fitted energy of Fe, with which that metal's compounds are usually off by 0.1 eV for each of its atoms, and seldom by over 0.3. Alloys and other metal-rich compounds of Fe are left out in r²SCAN+U, and one of them might lower the mixture.", "Occupations of the d shells' natural orbitals, out of 1 for each spin, with U = 2.5 eV on Fe and 3 eV on W: Fe, majority 1.00 × 2, 0.99, 0.98 × 2 and minority 0.98, 0.10, 0.09, 0.03 × 2; W, 0.39 × 2, 0.35, 0.34, 0.32 in both spins.", "The electrons with a U may settle in several states, and this is the lowest that a search found in this cell."]}, "run_times": {"relaxation_and_ground_state": ["r²SCAN+U single point, 18 runs: from 10 s (12 atoms, 72 k-points, light settings) to 3.4 min (12 atoms, 72 k-points, spin-polarised) on 4 vCPUs, summing to 11 min.", "r²SCAN+U single point, 7 runs (spin-polarised): from 8 s (24 atoms, 32 k-points, light settings) to 43 s (24 atoms, 150 k-points) on 16 vCPUs, summing to 2.5 min.", "r²SCAN+U search for the lowest filling of the orbitals, 2 runs (spin-polarised, light settings): 20 s (24 atoms, 12 k-points) and 47 s (12 atoms, 3×3×3 k-mesh) on 4 vCPUs (Intel Xeon).", "r²SCAN+U relaxation (12 atoms, 72 k-points, spin-polarised, 7 steps): 25 s on 16 vCPUs (AMD EPYC).", "r²SCAN+U single point with band energies, 2 runs (24 atoms, 150 k-points, spin-polarised): 30 s (bands at 38 k-points) and 54 s (bands at 95 k-points) on 16 vCPUs (AMD EPYC).", "r²SCAN+U+SOC single point with band energies (24 atoms, 24 k-points, bands at 15 k-points): 70 s on 16 vCPUs (AMD EPYC).", "Together these used 2.3 vCPU-hours."]}}